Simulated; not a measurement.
{"formula": "Ag2MnGaS4", "space_group": "I-4", "property": "plasma frequency and Fermi velocity", "method": {"name": "r²SCAN", "program": "The DFT code and BoltzTraP2 26.3.1", "known_error": "In our tests on 28 metals, its plasma frequencies missed the measured ones by 13% in the median and were mostly too high, most of all in the magnets Fe and FeSn, at 1.7 and 2.6 times the measured."}, "notes": ["BoltzTraP2 interpolated the bands from 168 irreducible k-points. The sums over the Fermi surface are at 300 K, without spin–orbit coupling. The plasma frequency is Drude's, unscreened. All electrons are taken to have one mean free path λ, which isn't calculated. Correlations that make electrons heavier are left out.", "These are the figures of the magnetic order that is given, and can change much with that order.", "The remaining notes are on the crystal's structure and ground state.", "Without a U, r²SCAN can turn an insulating sulfide or selenide with moments into a metal, as r²SCAN did GaV₄S₈ in our tests, though most such metals had no gap in HSE06 either.", "r²SCAN can give a metal moments that are too large, or that the real one lacks, and can choose the wrong order."], "caution": "The crystal's structure or ground state is in some doubt; see the notes after the results.", "values": {"plasma_frequency_eV": 1.88, "rms_fermi_velocity_1e5_m_per_s": 2.47, "resistivity_times_mean_free_path_1e-16_ohm_m2": 41.1, "lowest_plasma_frequency_eV": 1.84, "highest_plasma_frequency_eV": 1.9, "resistivity_times_mean_free_path_along_best_axis_1e-16_ohm_m2": 38.3, "resistivity_times_mean_free_path_along_worst_axis_1e-16_ohm_m2": 47.9, "spin_polarisation_of_current_percent": 100}, "structure": {"cell": {"a": 5.662, "c": 10.79}, "sites": [["Ag", "2a", 0, 0, 0], ["Ag", "2c", 0, 0.5, 0.25], ["Mn", "2b", 0, 0, 0.5], ["Ga", "2d", 0, 0.5, 0.75], ["S", "8g", 0.2181, 0.255, 0.6272]], "relaxed_in": "r²SCAN", "starting_structure": "a calculated one from the Alexandria database"}, "ground_state": {"method": "r²SCAN", "program": "dft", "energy_above_hull_meV_per_atom": 41, "magnetic_order": "ferromagnetic"}, "notes_on_the_results": {"notes": ["The plasma frequency is 1.90 eV in the ab plane and 1.84 along c, with a root mean square of 1.88.", "The resistivity times λ is 38.3 × 10⁻¹⁶ Ω m² in the ab plane and 47.9 along c, with a harmonic mean of 41.1.", "The mean plasma frequency is 1.88 eV for the majority spin and 0.00 eV for the minority spin, which add in squares. In these sums the two spins have 0.48 and 0.00 states per eV and atom. With one relaxation time, the current's spin polarisation is 100%, in favour of the majority spin.", "The remaining notes are on the crystal's structure and ground state.", "The Mn ions lie on a symmetry axis and, by a rough count from the net moment, may have their d level partly filled. Uniform strains that split it led to no clearly lower state, but no run started from a Jahn–Teller distortion that alternates from ion to ion. So r²SCAN could have missed a gap that needs such a distortion, or an order of the orbitals or charges."]}, "run_times": {"this_property": ["r²SCAN single point with band energies, 3 runs (8 atoms, 576 k-points, spin-polarised): from 20 s (bands at 67 k-points) to 61 s (bands at 320 k-points) on 16 vCPUs (AMD EPYC), summing to 1.8 min.", "BoltzTraP2, band interpolation and Boltzmann transport, 2 runs (8 atoms, 4 bands): 3 s (67 irreducible k-points) and 3 s (168 irreducible k-points) on 4 vCPUs (AMD EPYC).", "Together these used 29 vCPU-minutes."]}}